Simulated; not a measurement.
{"formula": "Ti12Sn3Sb", "space_group": "Pmmm", "property": "Mössbauer parameters", "of": {"nucleus": "121Sb"}, "method": {"name": "r²SCAN", "program": "dft", "known_error": "In our tests its isomer shifts missed 16 measured ones by 0.5 mm/s on average, and its quadrupole couplings missed 83 measured ones of various elements, three of them Sb's, by 10% in the median."}, "notes": ["The parameters are for atoms at rest. Velocities are for the γ ray of 37.13 keV. The coupling is eQVzz, for the ground level's tabulated quadrupole moment Q of −543 mb (Stone, IAEA, INDC(NDS)-0833, 2021).", "The hyperfine field rests on the calculated magnetic order, leaves out its orbital and dipolar parts, and isn't given as a value. At Sb in Pd₂MnSb it was 15% too large (Phys. Rev. C 13, OSTI 7362589).", "The isomer shift is against InSb, from the density at the nucleus by a straight line that is fitted to the measured shifts of 16 sites. In our tests that line put InSb itself at +0.47 mm/s, and not at zero. How well it ranks similar crystals hasn't been tested.", "Spin–orbit coupling is left out, which can move the gradients at and beside Sn and Sb. In our tests it moved some heavy elements' by next to nothing, and Bi's in Bi₂Se₃ by over half.", "The gradients are those of the magnetic state, whose order, uneven filling of the orbitals or slight distortion can give a site a gradient or an asymmetry that the structure's symmetry forbids.", "The remaining notes are on the crystal's structure and ground state.", "r²SCAN can give a metal moments that are too large, or that the real one lacks, and can choose the wrong order."], "values": {"sites": {"Sb": {"isomer_shift_mm_per_s": 2.86, "quadrupole_coupling_mm_per_s": -0.01, "Vzz_1e21_V_per_m2": 0.024, "asymmetry": 0.57, "Vzz_axis": "along c", "contact_hyperfine_field_T": null}}}, "structure": {"cell": {"a": 5.261, "b": 5.26, "c": 10.522}, "sites": [["Ti", "2i", 0.2502, 0, 0], ["Ti", "2j", 0.2481, 0, 0.5], ["Ti", "2r", 0, 0.5, 0.1253], ["Ti", "2r", 0, 0.5, 0.3751], ["Ti", "4v", 0.5, 0.2494, 0.2502], ["Sn", "1f", 0.5, 0.5, 0], ["Sn", "2q", 0, 0, 0.2501], ["Sb", "1h", 0.5, 0.5, 0.5]], "relaxed_in": "r²SCAN", "starting_structure": "a calculated one from the Alexandria database"}, "ground_state": {"method": "r²SCAN", "program": "dft", "energy_above_hull_meV_per_atom": 2, "magnetic_order": "ferromagnetic"}, "notes_on_the_results": {"notes": ["At Sb the calculation gives a contact hyperfine field of −27.6 T, counted as positive along the crystal's net spin moment.", "By Löwdin's projections, Sb's valence shell holds 1.51 s and 3.94 p electrons, of which the p orbital along the axis of Vzz holds 1.31 electrons, and the two across it 1.31 each on average. These counts move charge from anions to cations, so they compare only between sites with like neighbours, and to about 0.03 electron. In our tests an imbalance of under 0.2 electron followed the gradient poorly. In a few test crystals an s electron was worth about −19 mm/s of shift, and a p electron +1."]}, "run_times": {"this_property": ["r²SCAN single point with electric field gradients, with its SCF unconverged, 2 runs (16 atoms, 648 k-points, spin-polarised): 5.3 to 12 min each on 16 vCPUs (AMD EPYC).", "r²SCAN single point with electric field gradients (16 atoms, 648 k-points, spin-polarised): 7.2 min on 32 vCPUs (AMD EPYC).", "r²SCAN single point with electric field gradients (16 atoms, 294 k-points, spin-polarised): 8.2 min on 16 vCPUs (AMD EPYC).", "r²SCAN single point (16 atoms, 320 k-points, spin-polarised): 7.1 min on 16 vCPUs (AMD EPYC).", "Together these used 12 vCPU-hours."]}}